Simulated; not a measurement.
{"formula": "Pd2Si", "space_group": "P-62m", "property": "dilute substitutional solute", "of": {"solute": "Te"}, "method": {"name": "r²SCAN supercell, relaxed in a fixed cell and corrected for its strain", "program": "dft", "known_error": "In pure non-magnetic metals, plain r²SCAN missed 22 measured heats of solution by 0.13 eV on average and up to 0.5, 32 changes of volume by 0.6 Å³ and up to 3.8, with transition metals' the worst, and 18 bindings with a vacancy by 0.07 eV and up to 0.2, and all three heats at saturation were 0.3 to 0.7 eV too high; no compound was checked."}, "notes": ["One atom of Te took the place of one of Si or Pd in a supercell of 54 atoms that repeats every 9.5 Å, and the atoms were relaxed in the fixed cell. Each of four unlike sites was calculated.", "An element's sites are numbered in the order in which the structure lists them."], "values": {"replaces": "Si", "site": ["Si", "2d", "1/3", "2/3", 0.5], "heat_of_solution_from_its_element_eV": 0.05, "chemical_potential_of_the_replaced_atom_for_that_heat_from_its_element_eV": -1.28, "heat_of_solution_at_saturation_eV": 0.47, "change_of_volume_Å3_per_solute_atom": 12.8}, "structure": {"cell": {"a": 6.463, "c": 3.51}, "sites": [["Pd", "3f", 0.3937, 0, 0], ["Pd", "3g", 0.7355, 0, 0.5], ["Si", "1a", 0, 0, 0], ["Si", "2d", "1/3", "2/3", 0.5]], "relaxed_in": "r²SCAN", "starting_structure": "a measured one from the Crystallography Open Database"}, "ground_state": {"method": "r²SCAN", "program": "dft", "energy_above_hull_meV_per_atom": 0, "magnetic_order": "none"}, "notes_on_the_results": {"notes": ["Its heat of solution on Si2 is 0.05 eV, counted from trigonal Te (space group P3_121). That is for the growth of the host that favours the solute most, with a chemical potential, counted from the element at 0 K, of −1.28 eV for Si, in equilibrium with solid Pd₃Si from the Materials Project. The heat would be 1.15 eV on Si1, 1.50 eV on Pd1 and 3.36 eV on Pd2, in the growth that favours each. So those differences needn't be site preferences. The Te prefers the site of Si2 to that of Pd1 by 2.09 eV where the host is grown poorest in Si, and the site of Si2 to that of Pd1 by 0.16 eV where it is poorest in Pd. At saturation the heat on Si2 is 0.47 eV, with chemical potentials, counted from the elements at 0 K, of −0.42 eV for Te and −1.28 eV for Si, in equilibrium with solid Pd₃Si from the Materials Project and solid Pd₃Te₂ from OQMD. That heat depends on how stable solid Pd₃Te₂ really is, for which only a predicted structure was used. The higher the heat at saturation, the less dissolves.", "With the Te on Si2, relaxing moves the nearest atoms: 9 Pd by 0.15 Å outwards on average. The Te ends 0.04 Å off the site, and as nearest neighbours has 9 Pd at 2.54 to 2.83 Å. By the cell's stress and the host's bulk modulus, each atom of Te would swell the crystal by 12.8 Å³, or 90% of a mean atom's volume. For the fixed cell's strain, 0.08 eV has been taken off its energy there. For a large misfit, larger cells changed the heats by up to 0.2 eV in our three tests, and may change them by more. This state has no moments, and no run started with one on the solute.", "On Si1 the Te would change the volume by +13.8 Å³, and has 9 Pd at 2.59 to 2.62 Å. On Pd2 it would change the volume by +17.8 Å³, and has 4 Si at 2.64 to 2.84 Å and 6 Pd at 2.67 to 3.07 Å.", "With the Te on Pd1, a check fails. Of the 15 atoms over 5.3 Å away, it moves 1 by more than the 0.5 Å that is allowed. The largest such move is Si's 1.07 Å, so the supercell may be too small for it, or the crystal unstable. It seems to shift the Fermi level of so small a supercell, which can make its energy far too high. That bears only on a much dearer site's figure.", "No site between the atoms was calculated. Each cell was relaxed again after the Te had been pushed 0.3 Å off its place, so that no symmetry could hold it. That lowered the cell's energy by 0.75 eV for the lone Te on Pd1, and the results above are for that form. A lower form may still have been missed. Zero-point motion and the entropy of vibrations are left out."]}, "run_times": {"this_property": ["Choice of a supercell: 2 s on 16 vCPUs (AMD EPYC).", "r²SCAN single point, 3 runs (9 atoms, 1,458 k-points): 24 to 33 s each on 4 vCPUs, summing to 87 s.", "r²SCAN single point, 12 runs (54 atoms): from 51 s (3×3×3 k-mesh, spin-polarised) to 7.8 min (243 k-points) on 16 vCPUs (AMD EPYC), summing to 37 min.", "r²SCAN relaxation in a fixed cell, 14 runs (54 atoms, 3×3×3 k-mesh): from 34 s (5 steps) to 3.7 min (13 steps) on 16 vCPUs (AMD EPYC), summing to 20 min.", "Together these used 15 vCPU-hours.", "Its runs, timed or not, include those on the perfect crystal, but not any shared ones behind its elements' energies and its competing phases."]}}